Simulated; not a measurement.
{"formula": "CaRu(BO3)2", "space_group": "R-3", "property": "magnetic ground state among collinear orders", "method": {"name": "r²SCAN", "program": "dft", "known_error": "On insulators without a U in our tests, it told rightly whether a magnet has a net moment or is an antiferromagnet in 124 of 135, missed measured ordered moments by 0.4 μB on average, and gave an order to 9 of 22 that really have none. Its competing phases and elements may have used any of our builds. Put on one zero, their energies agreed within 0.13 meV per atom in nine of ten, but about one magnetic run in fifty ended in another state."}, "notes": ["The moments are spins alone, and a site's is that within a sphere whose radius is about 0.4 of its atom's shortest bond. That holds only a third to three quarters of a 4d or 5d ion's spin.", "The nearest spins form triangles, whose three spins can't all be opposed. So a non-collinear order, which this search leaves out, may be lower."], "caution": "Some of these results are doubtful; see the notes after them.", "values": {"magnetic_order": "antiferromagnetic", "kind_of_order_is_decided_in_this_method": true, "net_moment_μB_per_formula_unit": 0.0, "site_moments_μB": {"Ru": [1.18, -1.18], "O": [0.06, -0.06, 0.02, -0.02]}, "list_of_orders_from_another_structure_or_filling": [{"order": "the ground state's order (spins opposed in 2/3 of the Ru–Ru pairs at 4.81 Å and 2/3 at 5.96 Å)", "energy_meV_per_magnetic_atom": -128}, {"order": "spins opposed in 2/3 of the Ru–Ru pairs at 4.81 Å and 1/3 at 5.96 Å", "energy_meV_per_magnetic_atom": -128}, {"order": "spins opposed in 2/3 of the Ru–Ru pairs at 4.81 Å and half at 5.96 Å", "energy_meV_per_magnetic_atom": -126}, {"order": "parallel spins", "energy_meV_per_magnetic_atom": 0}]}, "structure": {"cell": {"a": 4.806, "c": 15.881}, "sites": [["Ca", "3a", 0, 0, 0], ["Ru", "3b", 0, 0, 0.5], ["B", "6c", 0, 0, 0.2369], ["O", "18f", 0.0333, 0.3013, 0.2403]], "relaxed_in": "r²SCAN", "starting_structure": "a calculated one from the Open Quantum Materials Database"}, "ground_state": {"method": "r²SCAN", "program": "dft", "energy_above_hull_meV_per_atom": 69}, "notes_on_the_results": {"notes": ["By their coarse meshes of k-points, the list's energies can be several meV off.", "Spins are opposed in 2/3 of the Ru–Ru pairs at 4.81 Å and in 2/3 at 5.98 Å. The spins form alternating (012) layers, 3.7 Å apart.", "This is the lowest state found from eight collinear starts. The list's distances and energies, per Ru, are from rougher runs with fewer k-points, on the structure to which parallel spins first relaxed. With the two compared states relaxed and with the full k-points, this state lies 4.1 meV per Ru below parallel spins. The list leaves out further states, from +4.1 up. In the list, the state at 0 is a metal.", "Parallel spins gain 143 meV per Ru on leaving the crystal's symmetry, under which the electrons share a degenerate level's orbitals equally. That comes from filling some of those orbitals rather than others, together with the distortion, and mostly from the filling if the atoms hardly move. The comparison of the orders allows for it.", "In its magnetic order, a distortion strains the crystal by up to 1.1% and shifts atoms by up to 0.02 Å, which is averaged out in the structure that is given. Before that averaging, Ru has 6 O (2 at 1.97 and 4 at 2.01 Å).", "The list is from before parallel spins gained 143 meV per Ru, so its differences hold much of that gain, and aren't couplings of the spins.", "Without a U, the gap in r²SCAN of a compound with moments on an open d shell can be several times too narrow.", "The ground state leaves out spin–orbit coupling, which is strong on Ru, and can change or remove the moments, and with them the order and any gap."]}}